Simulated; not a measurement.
{"formula": "Ba6GeP2", "space_group": "C2/m", "property": "band gap", "method": {"name": "HSE06, without phonons or spin–orbit coupling", "program": "dft", "known_error": "We have no test on such magnets, and in our tests on 44 magnetic insulators of 3d metals HSE06 missed the measured gap by 0.7 eV on average."}, "notes": ["HSE06's band edges were sought on its k-mesh, at points where the ground state's bands lie at or near their edges, and where its own levels pointed to a narrower gap. So a place that symmetry doesn't fix is usually taken from those bands, and is only rough.", "Coordinates of k are in the reciprocal axes of the conventional cell.", "The remaining notes are on the crystal's structure and ground state.", "r²SCAN+rVV10 can choose the wrong magnetic order, or give one to a crystal that really has none."], "structure": {"cell": {"a": 16.089, "b": 5.956, "c": 10.754, "beta": 125.06}, "sites": [["Ba", "4i", 0.0414, 0, 0.7196], ["Ba", "4i", 0.2502, 0, 0.3593], ["Ba", "4i", 0.3611, 0, 0.926], ["Ge", "2a", 0, 0, 0], ["P", "4i", 0.1744, 0, 0.5831]], "relaxed_in": "r²SCAN+rVV10", "starting_structure": "a calculated one from the Alexandria database"}, "values": {"band_gap_eV": 0.49, "gap_type": "indirect", "valence_top_at": "near k = (0.04, 0.35, −0.49)", "conduction_bottom_at": "near k = (0.3, 0, 0.15)", "least_direct_gap_eV": 0.64, "least_direct_gap_at": "near k = (1, 0.43, −0.47)"}, "ground_state": {"method": "r²SCAN+rVV10", "program": "dft", "energy_above_hull_meV_per_atom": 105, "band_gap_eV": 0.35, "magnetic_order": "antiferromagnetic"}, "notes_on_the_results": {"notes": ["The remaining notes are on the crystal's structure and ground state.", "Each spin is spread over several atoms or lies between them. The spin density's absolute value adds up to 1.54 μB per formula unit, and the moments within atomic spheres, without their signs, to 0.14. The state that counts as parallel spins has a net moment of 1.86 μB per formula unit."]}, "run_times": {"this_property": ["HSE06 single point with band energies (9 atoms, 24 k-points, bands at 8 k-points, spin-polarised): 2.0 min on 16 vCPUs (Intel Xeon)."]}}